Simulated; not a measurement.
{"subject": "Segregation of F to the coincidence interface of Rh(111) with β-Si3N4(0001)", "series": ["Guests at the coincidence interface of Rh(111) with β-Si3N4(0001), in which the guest changes", "F at the interfaces of Rh (fcc), in which the other material or the faces that meet changes"], "method": "Plane-wave PAW r²SCAN, at a cutoff of 570 eV, with no spin–orbit coupling, zero-point energy or entropy. The periodic cell has 293 sites and one guest for every 1.56 nm² of the interface, 13.4 Å from its images. Its size is fixed, and its second interface, whose atoms are held, is 10.7 Å away across the Rh. The learned potential PET-MAD proposed forms at the interface from 84 starts. r²SCAN relaxed 8 of those forms, mostly the likeliest to be lowest. The perfect crystal, in a cell of 108 sites, was searched likewise. The starts had the guest both on sites and in holes, and an atom that it replaces goes to the perfect crystal. A guest beside a vacancy wasn't tried, and a large one may lie lower there. Nor was it tried on the sites of the Si3N4 or inside that, where it may lie lower. Relaxations ran to 0.015 eV/Å, looser than the program's default, on 2 k-points with a Gaussian smearing of 0.25 eV. Each energy is a single point on 19 k-points, at a smearing of 0.15 eV, with a search for lower electronic states, extrapolated to no smearing. In those the program solves a few k-points and interpolates to the rest, which isn't its default, and the search's trials take a coarser mesh. The other cells' meshes are about as dense. The other methods are such single points on r²SCAN's lowest structures, scaled to their own volume of Rh: PBEsol (510 eV, lengths × 0.9943) and RPBE (510 eV, lengths × 1.0142). Neighbours are an element's atoms up to 1.25 times as far as its nearest. A segregation energy is a form's energy less that of the guest's lowest form in the perfect crystal, so a negative one means that the interface binds it. Whether the guest would dissolve or precipitate isn't tested.", "known_errors": "In our tests on 6 cases at interfaces, twice the area moved the lowest segregation energy by 0.04 eV on average (8% of the mean size, and at most 0.11 eV), and the change in the work of separation by 0.07 eV on average (8% of the mean size, and at most 0.18 eV). Harder searches on other potentials found a form over 0.05 eV lower, in the bulk or at the interface, in none of 20 random cases, and on the faces in 4 of 20. None of those tests had a compound wire or SiO2. ", "lab_check": "Too few measurements could be compared to pass or fail our segregation energies at interfaces. Against the only one, a loosely measured enthalpy at Al's interface with Al₂O₃, r²SCAN bound the guest too weakly, by 57% of the measured size.", "clean_interface": {"method": "r²SCAN", "surface_cells_of_wire_and_partner": [25, 3], "angle_between_their_shortest_lattice_vectors_deg": 30.0, "wire_strain_percent": 0, "partner_principal_strains_percent": [2.0, 2.0], "wire_thickness_A": 10.7, "partner_thickness_A": 12.0, "wire_atoms_in_a_full_layer": 25, "wire_atoms_added_at_the_interface": 0, "wires_outer_layers": [{"atoms": 25, "spacing_from_the_partners_first_layer_A": 1.95}], "pairs_across_the_interface": {"Rh-N": {"shortest_A": 2.08, "within_2.56_A": {"pairs_per_nm2": 11.5, "mean_A": 2.2}}, "Rh-Si": {"shortest_A": 2.26, "within_3.04_A": {"pairs_per_nm2": 19.2, "mean_A": 2.67}}}, "work_of_separation_J_m2": 2.5, "work_of_parting_one_layer_within_the_wire_J_m2": 3.88, "found_by": "learned potentials' searches over translations and the number of the wire's atoms, with the lowest forms relaxed in r²SCAN. The orientation and termination were chosen, and the interface was kept sharp."}, "in_the_perfect_crystal": [{"form": "in place of Rh", "r²SCAN": {"site_without_the_guest": {"neighbours": "12 Rh at a mean 2.69 Å", "Voronoi_volume_A3": 13.7}, "guest_off_that_site_A": 0.56, "guest_to_neighbours_A": {"Rh": [2.29, 2.31, 2.31, 2.75, 2.75, 2.76, 2.76, 2.77, 2.77]}, "guest_Voronoi_volume_A3": 13.7, "largest_move_of_the_host_A": 0.06, "guest_Bader_charge_e": -0.68}}, {"form": "interstitial", "r²SCAN": {"nearest_site_of_the_clean_cell_A": 1.64, "guest_to_neighbours_A": {"Rh": [1.99, 1.99, 1.99, 1.99]}, "guest_Voronoi_volume_A3": 11.0, "largest_move_of_the_host_A": 0.34, "guest_Bader_charge_e": -0.65, "above_the_lowest_eV": 1.42}}], "at_the_interface": [{"form": "in place of Rh, 0.2 Å from the plane", "such_places_per_nm2": 1.92, "r²SCAN": {"site_without_the_guest": {"neighbours": "1 Si at a mean 2.26 Å, 9 Rh at a mean 2.66 Å and 5 N at a mean 3.38 Å", "Voronoi_volume_A3": 13.5}, "guest_off_that_site_A": 0.99, "guest_to_neighbours_A": {"Si": [1.59]}, "guest_Voronoi_volume_A3": 14.3, "largest_move_of_the_host_A": 0.12, "guest_Bader_charge_e": -0.91, "segregation_energy_eV": -3.27}}, {"form": "in place of Rh, on the plane", "such_places_per_nm2": 1.92, "r²SCAN": {"site_without_the_guest": {"neighbours": "2 N at a mean 2.55 Å, 2 Si at a mean 2.60 Å and 9 Rh at a mean 2.74 Å", "Voronoi_volume_A3": 13.5}, "guest_off_that_site_A": 1.16, "guest_to_neighbours_A": {"Si": [1.64], "Rh": [2.25, 2.64]}, "guest_Voronoi_volume_A3": 13.9, "largest_move_of_the_host_A": 0.3, "guest_Bader_charge_e": -0.89, "segregation_energy_eV": -3.01}}, {"form": "interstitial, 0.9 Å from the plane, towards the Si3N4", "such_places_per_nm2": 1.92, "r²SCAN": {"nearest_site_of_the_clean_cell_A": 1.85, "guest_to_neighbours_A": {"Si": [1.82], "Rh": [2.09], "N": [2.42, 2.43, 2.63]}, "guest_Voronoi_volume_A3": 14.8, "largest_move_of_the_host_A": 0.48, "guest_Bader_charge_e": -0.81, "segregation_energy_eV": -2.85}}, {"form": "off its site, 0.2 Å from the plane, with one Rh site left empty 1.6 Å away", "such_places_per_nm2": 1.92, "r²SCAN": {"site_without_the_guest": {"neighbours": "1 N at a mean 2.18 Å, 1 Si at a mean 2.34 Å and 9 Rh at a mean 2.71 Å", "Voronoi_volume_A3": 13.1}, "guest_off_that_site_A": 1.62, "guest_to_neighbours_A": {"Si": [1.61], "Rh": [2.14, 2.29]}, "guest_Voronoi_volume_A3": 13.9, "largest_move_of_the_host_A": 0.51, "guest_Bader_charge_e": -0.88, "segregation_energy_eV": -2.71}}, {"form": "in place of Rh, on the plane", "such_places_per_nm2": 1.92, "r²SCAN": {"site_without_the_guest": {"neighbours": "1 N at a mean 2.47 Å, 1 Si at a mean 2.49 Å and 9 Rh at a mean 2.71 Å", "Voronoi_volume_A3": 15.0}, "guest_off_that_site_A": 1.28, "guest_to_neighbours_A": {"Si": [1.63], "Rh": [2.25, 2.61, 2.72]}, "guest_Voronoi_volume_A3": 15.7, "largest_move_of_the_host_A": 0.25, "guest_Bader_charge_e": -0.89, "segregation_energy_eV": -2.64}}, {"form": "interstitial, 1.4 Å from the plane, towards the Si3N4", "such_places_per_nm2": 1.92, "r²SCAN": {"nearest_site_of_the_clean_cell_A": 2.37, "guest_to_neighbours_A": {"Si": [1.66]}, "guest_Voronoi_volume_A3": 14.3, "largest_move_of_the_host_A": 0.93, "guest_Bader_charge_e": -0.9, "segregation_energy_eV": -2.45}}, {"form": "in place of Rh, 0.3 Å from the plane (the roomiest site)", "such_places_per_nm2": 1.92, "r²SCAN": {"site_without_the_guest": {"neighbours": "9 Rh at a mean 2.67 Å, 2 Si at a mean 3.23 Å and 5 N at a mean 3.43 Å", "Voronoi_volume_A3": 15.2}, "guest_off_that_site_A": 1.27, "guest_to_neighbours_A": {"Rh": [2.08, 2.1], "N": [2.64, 2.71, 2.73]}, "guest_Voronoi_volume_A3": 15.5, "largest_move_of_the_host_A": 0.09, "guest_Bader_charge_e": -0.65, "segregation_energy_eV": -1.98}}, {"form": "in place of Rh, 0.3 Å from the plane (the tightest site)", "such_places_per_nm2": 1.92, "r²SCAN": {"site_without_the_guest": {"neighbours": "1 N at a mean 2.08 Å, 1 Si at a mean 2.40 Å and 9 Rh at a mean 2.69 Å", "Voronoi_volume_A3": 12.8}, "guest_off_that_site_A": 1.35, "guest_to_neighbours_A": {"Si": [1.61], "Rh": [2.21, 2.35]}, "guest_Voronoi_volume_A3": 14.0, "largest_move_of_the_host_A": 0.54, "guest_Bader_charge_e": -0.9, "segregation_energy_eV": -1.96}}], "lowest_form": {"segregation_energy_eV": {"r²SCAN": -3.27, "PBEsol": -3.15, "RPBE": -3.1}, "agreement": "The methods agree on the sign. In r²SCAN, PBEsol and RPBE the interface binds the guest. They span 0.17 eV, or 5% of the largest."}, "cohesion": {"method": "The cell is parted between its two materials by 13 Å of vacuum, with a dipole correction, and relaxed. The change in the work of separation is the guest's energy on the faces less that in its lowest form at the interface (Rice and Wang's measure), so a positive one strengthens it and a negative one embrittles it. This is ideal brittle parting, with no plasticity, and it matters only as far as the guest gathers there. r²SCAN relaxed 4 of the potential's forms on the faces. The two materials stay joined at the cell's second interface.", "lab_check": "This sort missed its lab check, of the sign of a guest's effect on adhesion. With the guest in the lowest form that counted on either face, r²SCAN (in some cases r²SCAN+rVV10) had the right sign in 12 of 13 cases where it lowers a measured adhesion, and in 6 of 11 where it raises one (3 of 11 before we found values on oxides' faces unsound, and stopped counting them). With the guest kept on the wire's face those were 9 of 13 and 9 of 11. Most of the measurements are loose, and a bare face can be far more reactive than a real one.", "doubts": ["Some of these results are doubtful; see the notes after them."], "with_the_guest_on_the_face_of_the_wire": {"form": "added, 1.6 Å beyond the outermost plane of the face of Rh", "r²SCAN": {"guest_to_neighbours_A": {"Rh": [2.21, 2.23, 2.24]}, "largest_move_of_the_host_A": 0.05, "guest_Bader_charge_e": -0.65, "change_in_work_function_eV": 0.12, "segregation_energy_eV": -3.74}, "change_in_work_of_separation_eV_per_guest": {"r²SCAN": -0.47, "PBEsol": -0.81, "RPBE": -0.51}, "at_this_coverage": {"r²SCAN": {"J_m2": -0.05, "percent_of_the_clean_work": -1.9}}, "agreement": "The methods agree on the sign. In r²SCAN, PBEsol and RPBE it lowers the work of this parting, which isn't the easiest. They span 0.34 eV, or 42% of the largest."}, "with_the_guest_on_the_face_of_the_other_material": {"form": "added, 1.1 Å beyond the outermost plane of the face of Si3N4", "r²SCAN": {"guest_to_neighbours_A": {"Si": [1.58]}, "largest_move_of_the_host_A": 0.35, "guest_Bader_charge_e": -0.87, "change_in_work_function_eV": 1.08, "segregation_energy_eV": -5.54}, "change_in_work_of_separation_eV_per_guest": {"r²SCAN": -2.27, "PBEsol": -2.59, "RPBE": -2.39}, "at_this_coverage": {"r²SCAN": {"J_m2": -0.23, "percent_of_the_clean_work": -9.3}}, "agreement": "The methods agree on the sign. In r²SCAN, PBEsol and RPBE it lowers the work of separation of the interface. They span 0.32 eV, or 12% of the largest."}, "notes_on_the_results": {"doubts": ["In r²SCAN, on the faces, the cell without the guest is magnetic, which may be an artefact.", "In r²SCAN, on the faces, the final single point has forces of up to 0.29 eV/Å, so the form may lie somewhat lower.", "So its faces are metastable, and the value of a guest that disturbs them is unsure by up to about 0.7 eV.", "The bare Si3N4 is rough and soft. "]}}, "structure": {"about": "The lowest form at the interface, relaxed in r²SCAN, in Å, from the guest outwards. The interface is normal to z.", "cell": [[13.437, 0.0, 0.0], [-6.718, 11.637, 0.0], [0.0, 0.0, 22.73]], "atoms": "F 0.00 0.00 0.00; Si -0.96 -0.04 1.27; Rh 1.11 2.20 -0.73; Rh 2.53 -0.21 -0.72; N 2.12 -1.10 1.13; N -1.97 -1.40 1.09; N -1.91 1.42 1.18; N 0.01 -0.05 2.67; Rh -1.76 2.08 -0.90; Rh 1.18 -2.50 -0.76; Rh -1.58 -2.45 -0.74; N 0.48 2.78 1.17; Si 1.74 -0.23 2.57; Rh -3.08 -0.27 -0.67; Rh 1.08 0.59 -2.92; Rh -0.26 -1.71 -2.96; Rh -1.61 0.55 -3.00; Si -1.20 3.08 1.16; N 2.46 1.35 2.54; Si -3.69 1.10 1.21; Si 1.44 2.76 2.58; Si 2.79 -2.69 1.18; Rh -0.28 2.88 -2.96; Si -1.00 -0.05 4.08; Rh 2.46 -1.71 -2.96; Si -2.52 -2.30 2.50; Rh 3.76 2.18 -0.68; Rh -0.31 4.42 -0.76; Rh -2.93 -1.74 -2.98; N -2.04 1.37 4.01; N -2.02 -1.49 3.99; N 2.21 -1.10 4.02; Rh 3.95 -2.55 -0.85; Rh 2.42 2.88 -3.01; Rh -0.14 -4.76 -0.78; Rh 3.72 0.62 -3.01; N 0.43 2.79 4.02; N -1.77 3.88 2.59; N -4.25 0.26 2.62; N 2.36 -3.56 2.60; Rh -4.42 2.24 -0.79; Rh -4.29 -2.51 -0.85; N -1.87 -3.92 2.61; Rh 1.11 -4.01 -2.96; Rh 2.39 4.43 -0.96; Si 4.20 1.53 2.57; Rh -3.00 2.92 -3.00; Rh 5.08 -0.12 -0.96; Si -1.31 2.98 4.02; N 0.26 -5.05 1.24; Si -1.43 -4.86 1.22; Rh -4.31 0.58 -2.88; Rh -1.61 -4.04 -2.88; N -4.37 2.66 1.24; N 4.56 -2.45 1.23; Rh -0.26 1.37 -5.15; Rh 1.07 -0.95 -5.15; N 4.75 2.32 1.14; Rh -3.00 4.47 -0.85; Rh 2.46 -4.83 -0.83; N -4.26 -2.51 2.42; Rh -1.61 -0.96 -5.18; N -0.02 -0.07 5.50; N 2.44 4.18 2.64; Si 5.35 -0.84 1.17; N 4.90 -0.05 2.64; Rh -2.99 -4.69 -0.63; Si -3.79 1.18 4.03; Si 2.92 -2.71 4.03; Si 1.74 -0.25 5.47; Si 1.37 -5.01 2.52; Rh -5.74 -0.17 -0.65; Si 2.89 4.97 1.17; Rh 2.42 1.37 -5.24; Si -5.31 -1.13 2.52; Rh -0.26 -3.28 -5.15; Rh -2.97 1.39 -5.16; N 2.45 1.36 5.46; Rh 1.06 5.26 -3.02; Rh -1.59 5.21 -2.98; Rh 5.15 -1.72 -3.05; Si 1.41 2.78 5.47; Rh 3.80 -4.08 -3.00; Si -1.32 -4.78 4.03; N 0.42 -4.98 4.02; Si -2.53 -2.32 5.44; Rh 1.08 3.70 -5.17; Rh 3.76 -0.95 -5.18; Si -2.52 5.47 2.52; Rh -1.60 3.69 -5.16; Rh 2.43 -3.27 -5.16; Rh -5.63 -1.72 -2.99; Si -4.93 3.61 2.53; Rh -4.31 -4.06 -2.98; N 4.70 2.39 4.02; N -4.49 2.78 4.02; N 4.68 -2.53 4.01; Rh -4.28 -0.94 -5.13; Rh -2.94 -3.30 -5.14; Si 5.40 -0.92 4.05; N -1.80 3.83 5.47; N -4.29 0.34 5.47; N 2.43 -3.55 5.48; N -1.80 -3.93 5.47; Si 5.74 -3.82 1.22; Si -1.00 -0.05 6.95; Si 4.20 1.55 5.46; Rh -5.70 2.93 -2.96; Si 2.94 5.06 4.05; Rh 6.61 -2.56 -0.64; N 4.74 -5.19 1.24; Rh 5.10 -4.97 -0.79; N -4.26 5.24 2.46; N 7.07 -1.12 1.13; Rh -5.68 4.52 -0.82; N -2.02 -1.48 6.89; N 2.21 -1.10 6.91; N 2.43 4.22 5.49; Rh -0.27 -0.18 -7.34; N -4.27 -2.51 5.43; N -2.04 1.37 6.94; N 4.92 -0.05 5.48; Rh 3.77 3.70 -5.19; Rh -7.04 2.19 -0.70; Rh 5.12 1.37 -5.18; Rh -4.31 5.26 -3.03; N 0.42 2.81 6.91; Si 1.40 -4.98 5.45; Rh -6.96 0.61 -3.01; Si -1.33 2.98 6.92; Si -5.31 -1.09 5.45; Rh -4.31 3.70 -5.20; Rh 1.09 -5.59 -5.20; Rh -5.63 1.38 -5.17; Rh 2.40 -0.20 -7.39; Rh -1.58 -5.60 -5.17; Rh 1.08 2.18 -7.39; Rh 1.07 -2.49 -7.34; Rh -1.62 2.16 -7.35; Rh -2.97 -0.14 -7.32; Rh -1.58 -2.50 -7.38; Si -3.79 1.18 6.92; Rh 5.11 -3.31 -5.16; Si 2.93 -2.71 6.93; Si 5.73 -3.94 4.03; N -6.68 3.76 2.60; Si -2.53 5.43 5.45; Rh 6.48 -4.06 -2.88; N 4.69 -5.36 4.01; N 6.76 -3.88 2.62; Si -4.98 3.64 5.45; N 7.15 -1.09 4.00; Rh 6.48 -0.95 -5.19; N -0.01 -0.07 8.39; N 0.43 -4.95 6.90; Si -1.33 -4.78 6.91; Si 1.74 -0.24 8.35; Rh 3.77 -5.62 -5.19; Rh 3.79 2.13 -7.38; Si -7.65 3.70 1.18; Rh -0.24 4.48 -7.34; Rh 3.77 -2.52 -7.34; N -4.27 5.24 5.44; N 4.70 2.40 6.90; N -4.52 2.78 6.90; N 4.68 -2.51 6.94; Rh -4.29 -2.51 -7.27; N 2.44 1.37 8.37; Si 5.39 -0.90 6.94; Rh -4.27 2.17 -7.44; Rh -0.24 -4.84 -7.44; Si 1.39 2.78 8.35; Rh 2.43 4.49 -7.36; Rh 5.13 -0.19 -7.36; Si -2.53 -2.32 8.33; Si 2.93 5.05 6.94; Rh -2.93 4.47 -7.35; Rh 2.43 -4.82 -7.35; Rh -2.90 -4.83 -7.32; Rh 7.83 -4.92 -0.63; Rh -6.99 5.30 -3.00; Rh -5.65 -0.16 -7.39; Rh -8.36 2.94 -2.97; N -1.82 3.82 8.37; N -4.29 0.34 8.35; N -1.81 -3.93 8.34; N 2.44 -3.55 8.38; Rh -6.99 3.70 -5.16; Si 4.19 1.57 8.35; N -6.73 3.81 5.48; Si -7.70 3.81 4.03; N 6.70 -3.95 5.47; Rh 0.95 0.65 -9.49; Rh -8.38 4.63 -0.86; Rh -1.65 0.64 -9.48; N 2.41 4.21 8.39; N -4.28 -2.51 8.34; N 4.91 -0.03 8.38; Si 8.49 -4.11 2.53; Si 5.72 -3.93 6.91; Si 1.40 -4.97 8.33; Rh 7.78 -3.28 -5.14; Si -0.98 -0.07 9.87; N 4.70 -5.37 6.90; Rh -0.31 -1.63 -9.78; Si -5.32 -1.09 8.33; N 7.14 -1.07 6.89; Rh 6.44 -5.60 -5.18; Rh -2.94 -1.70 -9.43; N -2.03 -1.44 9.75; Rh 6.44 -2.55 -7.32; N 2.28 -1.12 9.75; Rh 2.38 -1.73 -9.66; Rh -0.22 2.97 -9.66; N 0.35 2.75 9.75; N -8.76 5.09 1.23; N -2.03 1.35 9.92; Rh 3.80 0.45 -9.49; Rh 5.09 -4.83 -7.46; Si -2.53 5.43 8.33; Rh 2.55 3.02 -9.49; Rh -5.65 4.47 -7.36; Rh -6.98 2.14 -7.34; N 9.00 -5.03 1.13; Si -5.00 3.64 8.33; Si -1.37 2.96 9.85; Rh 1.01 -4.01 -9.53; Rh -4.26 0.60 -9.61; Rh -1.60 -4.08 -9.61; Si -3.77 1.17 9.82; Rh -2.93 2.95 -9.74; Si 2.96 -2.72 9.85; N -4.28 5.25 8.36; Si 8.45 -4.12 5.45; Rh 5.11 -1.80 -9.48; N -8.74 5.24 4.00; N 0.39 -4.97 9.75; N 8.94 -4.97 4.00; Si -1.36 -4.79 9.82; Rh -1.51 5.30 -9.53; Si -7.72 3.83 6.93; N -4.49 2.77 9.75; N 4.67 2.48 9.75; Rh -4.26 -4.07 -9.43; Rh -5.65 -1.75 -9.43; Rh 1.21 5.25 -9.78; Rh 3.75 -4.06 -9.74; N 4.69 -2.48 9.92; N 0.07 -0.29 11.27; Si 5.38 -0.87 9.87; Si 1.82 -0.35 11.23; N 6.69 -3.94 8.35; N -6.75 3.83 8.38; Rh -5.63 2.83 -9.53; Si 2.90 5.04 9.87; Rh -9.70 5.28 -3.06; N 2.43 1.37 11.14; Si 1.25 2.76 11.23; Rh -4.28 5.25 -9.46; Si -2.51 -2.31 11.16; Rh 6.40 0.50 -9.78; Rh 7.79 -4.86 -7.39; Rh 9.13 -5.60 -5.20; N -1.83 -3.85 11.13; N -4.35 0.29 11.13; Rh -8.30 4.48 -7.35; Si 5.72 -3.90 9.82; N 4.69 -5.32 9.75; N -1.93 3.83 11.27; N 2.48 -3.64 11.27; N 7.10 -1.09 9.75; N -4.28 -2.51 11.05; Si 4.23 1.70 11.23; N 2.18 4.25 11.27; Rh 6.45 -4.04 -9.61; Si 1.35 -4.99 11.18; N 8.92 -4.98 6.89; N -8.76 5.24 6.94; N 5.05 0.15 11.27; Si -5.34 -1.07 11.16; Si 8.44 -4.12 8.33; Si -2.53 5.49 11.18; Si -4.95 3.61 11.18; N -4.28 5.25 11.14; Rh -8.29 2.88 -9.66; Rh -6.96 5.23 -9.74; Si -7.72 3.87 9.85; N 6.76 -3.96 11.13; N -6.69 3.92 11.27; N 8.96 -4.99 9.75; N -8.79 5.25 9.92; Rh -9.59 5.28 -9.48; Si 8.44 -4.14 11.16"}, "run_times": ["relaxations with the learned potential PET-MAD, which propose the guest's sites, 3 runs (108 to 293 atoms): 100 to 1,929 s each on 16 vCPUs (AMD EPYC).", "r²SCAN relaxation, 3 runs (108 to 109 atoms): 225 to 236 s each on 8 vCPUs (AMD EPYC, Intel Xeon).", "r²SCAN single point, with a search for lower electronic states, in the DFT code, 2 runs (108 to 109 atoms): 41 to 44 s each on one H100.", "r²SCAN single point, with a search for lower electronic states, in the DFT code, 13 runs (108 to 294 atoms): 43 to 440 s each on one H200.", "PBEsol stresses of the perfect crystal, for its lattice, in the DFT code (1 atoms): 6 s on 16 vCPUs (AMD EPYC).", "PBEsol single point, with a search for lower electronic states, in the DFT code, 8 runs (108 to 294 atoms): 21 to 160 s each on one H200.", "RPBE stresses of the perfect crystal, for its lattice, in the DFT code (1 atoms): 5 s on 16 vCPUs (AMD EPYC).", "RPBE single point, with a search for lower electronic states, in the DFT code (108 atoms): 32 s on one H100.", "RPBE single point, with a search for lower electronic states, in the DFT code, 7 runs (108 to 294 atoms): 23 to 196 s each on one H200.", "r²SCAN relaxation, 10 runs (293 to 294 atoms): 354 to 851 s each on 16 vCPUs (AMD EPYC, Intel Xeon).", "r²SCAN single point, with a search for lower electronic states, in the DFT code (293 atoms): 4,209 s on 32 vCPUs (Intel Xeon).", "r²SCAN relaxation, 10 runs (293 to 294 atoms): 15 to 40 s each on one H200."]}